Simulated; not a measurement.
{"formula": "SrSeO4", "space_group": "P2_1/c", "property": "Seebeck coefficient against doping and temperature", "of": {"carriers": "holes"}, "method": {"name": "Boltzmann equation at a constant relaxation time, on r²SCAN's bands with spin–orbit coupling", "program": "The DFT code and BoltzTraP2 26.3.1", "known_error": "In our only tests with gaps over 1 eV in r²SCAN, on three oxides and TiCoSb, whose gaps reach 2.2 eV, it fell short of all 14 measured coefficients, typically by a third."}, "notes": ["BoltzTraP2 interpolated the bands from 109 k-points that symmetry leaves distinct, and misses further points near the edges by about 2 meV.", "Each mass is that of one parabolic band with as many holes and the same conductivity or Seebeck coefficient.", "The values without an axis are for grains of all orientations side by side. In so low a symmetry the axes are the conductivity's principal ones, which are found anew at each doping and temperature.", "While one sign of carrier conducts, the coefficient depends on how the relaxation time changes with energy, and not on its length. The second set of values has scattering in proportion to the density of states, which in doped crystals missed measurements by more, nearly always falling short, and sometimes had the wrong sign.", "Doping only moves the Fermi level in the static crystal's bands, which is crude at 10²¹ per cm³. Phonon drag and polarons are left out, and whether the crystal can be so doped or so heated isn't calculated.", "The remaining notes are on the crystal's structure and ground state.", "The gap in r²SCAN is typically 20 to 30% too narrow, by our tests."], "caution": "Some of these results are doubtful; see the notes after them.", "values": {"net_doping_per_cm3": [1e+18, 1e+19, 1e+20, 1e+21], "seebeck_coefficient_microvolt_per_K": {"300 K": [770, 572, 373, 175], "600 K": [823, 625, 426, 228], "900 K": [859, 661, 462, 264]}, "seebeck_coefficient_with_scattering_by_density_of_states_microvolt_per_K": {"300 K": [737, 538, 341, 151], "600 K": [803, 604, 406, 208], "900 K": [843, 644, 446, 249]}, "seebeck_coefficient_by_axis_microvolt_per_K": {"best conducting": {"300 K": [757, 558, 360, 192], "600 K": [831, 633, 434, 235], "900 K": [861, 663, 464, 265]}, "second": {"300 K": [786, 588, 389, 160], "600 K": [809, 611, 412, 213], "900 K": [850, 651, 453, 255]}, "third": {"300 K": [764, 566, 368, 172], "600 K": [832, 634, 435, 239], "900 K": [873, 675, 477, 280]}}, "conductivity_over_relaxation_time_1e18_per_ohm_m_s": {"300 K": [0.0028, 0.028, 0.28, 2.6], "600 K": [0.0018, 0.018, 0.18, 1.7], "900 K": [0.0013, 0.013, 0.13, 1.2]}, "conductivity_over_relaxation_time_by_axis_1e18_per_ohm_m_s": {"best conducting": {"300 K": [0.0037, 0.036, 0.36, 3.3], "600 K": [0.0025, 0.025, 0.24, 2.3], "900 K": [0.0018, 0.018, 0.18, 1.7]}, "second": {"300 K": [0.0035, 0.035, 0.35, 3.2], "600 K": [0.0021, 0.021, 0.21, 1.9], "900 K": [0.0014, 0.014, 0.14, 1.3]}, "third": {"300 K": [0.0014, 0.014, 0.14, 1.2], "600 K": [0.00091, 0.0091, 0.09, 0.85], "900 K": [0.00069, 0.0069, 0.069, 0.66]}}, "fermi_level_below_the_valence_band_top_eV": {"300 K": [-0.18, -0.12, -0.06, 0.01], "600 K": [-0.41, -0.29, -0.17, -0.05], "900 K": [-0.66, -0.48, -0.3, -0.12]}, "conductivity_mass_in_electron_masses": {"300 K": [9.9, 9.9, 10, 11], "600 K": [16, 16, 16, 17], "900 K": [22, 22, 22, 23]}, "seebeck_mass_in_electron_masses": {"300 K": [8.5, 8.5, 8.4, 7.7], "600 K": [6.4, 6.4, 6.4, 6.1], "900 K": [5.7, 5.7, 5.6, 5.5]}, "highest_power_factor_over_relaxation_time_1e10_W_per_m_K2_s": {"300 K": 8.0, "600 K": 8.7, "900 K": 8.6}, "doping_at_that_power_factor_per_cm3": {"300 K": 9e+20, "600 K": 1e+21, "900 K": 1e+21}, "seebeck_coefficient_at_that_power_factor_microvolt_per_K": {"300 K": 188, "600 K": 228, "900 K": 264}, "gap_of_these_bands_eV": 4.67}, "structure": {"cell": {"a": 6.871, "b": 7.355, "c": 8.665, "beta": 127.03}, "sites": [["Sr", "4e", 0.1787, 0.1567, 0.2795], ["Se", "4e", 0.3085, 0.665, 0.1935], ["O", "4e", 0.1165, 0.6621, 0.6148], ["O", "4e", 0.1913, 0.5047, 0.2469], ["O", "4e", 0.3287, 0.6099, 0.0194], ["O", "4e", 0.4108, 0.2152, 0.1241]], "relaxed_in": "r²SCAN", "starting_structure": "a measured one from the Crystallography Open Database"}, "ground_state": {"method": "r²SCAN", "program": "dft", "energy_above_hull_meV_per_atom": 0, "magnetic_order": "none"}, "notes_on_the_results": {"notes": ["The holes are so heavy that they may hop rather than move in bands, which the calculation assumes.", "The bands have a gap of 4.67 eV, against a gap of 4.67 eV without spin–orbit coupling.", "Within 0.3 eV of their top, the valence bands have maxima at the zone-boundary point k = (0.5, 0, 0) (one valley), at the zone-boundary point k = (0.5, 0.5, 0) (one valley, 0.17 eV lower), at a point near k = (0.13, 0.5, −0.38) (2 valleys, 0.17 eV lower), at a point near k = (0.3, 0, −0.58) (2 valleys, 0.26 eV lower) and further off at other points. Here k is in the reciprocal axes of the conventional cell. Valleys with a barrier of under 15 meV between them count as one.", "The highest power factor is sought among the dopings of 10¹⁷ to 10²¹ per cm³ that give the coefficient the carriers' own sign, and leave the Fermi level within 0.5 eV of the gap. At 600 and 900 K it is still rising at one of those limits."]}, "run_times": {"this_property": ["r²SCAN+SOC single point with band energies, 3 runs (24 atoms, 36 k-points): from 33 s (bands at 12 k-points) to 69 s (bands at 89 k-points) on 16 vCPUs (AMD EPYC), summing to 2.4 min.", "BoltzTraP2, band interpolation and Boltzmann transport (24 atoms, 19 bands, 109 irreducible k-points): 9 s on 4 vCPUs (AMD EPYC).", "BoltzTraP2, band interpolation and search for valleys (24 atoms, 19 bands, 109 irreducible k-points): 4 s on 4 vCPUs (AMD EPYC).", "Together these used 39 vCPU-minutes."]}}